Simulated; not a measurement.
{"formula": "SrY2O4", "space_group": "Cmcm", "property": "surface energy and band edges", "of": {"face": "(1 3 0)", "termination": "SrO, with 2 O at 0.36 Å beneath it as cut"}, "method": {"name": "r²SCAN on a slab, with HSE06 for the band edges that are marked so", "program": "dft", "known_error": "In our tests on ten faces, ionisation energies were on average 0.4 eV off in HSE06 and 0.8 in r²SCAN, and up to 1.1 and 1.7 too low (MgO), and seven faces' affinities 0.3 and 0.4 eV off on average, and up to 0.9 and 1.2; the surface energy is untested."}, "notes": ["The band edges are the crystal's own, and leave out the face's states in the gap.", "The cut breaks 9.6 Y–O (2.27 to 2.38 Å) and 7.2 Sr–O (2.44 to 2.68 Å) bonds per nm², for the two new faces together.", "The slab is bare and stoichiometric. A learned potential (PET-OMat) chose its cut and starting positions, from which r²SCAN relaxed it, with its middle held. A reconstruction may have been missed.", "The remaining notes are on the crystal's structure and ground state.", "The gap in r²SCAN is typically 20 to 30% too narrow, by our tests."], "structure": {"cell": {"a": 3.363, "b": 11.15, "c": 11.096}, "sites": [["Sr", "4c", 0, 0.1128, 0.25], ["Y", "8f", 0, 0.3669, 0.0727], ["O", "4a", 0, 0, 0], ["O", "4c", 0, 0.4545, 0.25], ["O", "8f", 0, 0.2645, 0.6087]], "relaxed_in": "r²SCAN", "starting_structure": "a calculated one from the Alexandria database", "slab": {"atoms": 112, "thickness_A": 20.0, "surface_cell": {"a": 7.52, "b": 11.1, "gamma": 90.0}}}, "values": {"surface_energy_J_per_m2": 0.95, "ionisation_energy_eV": 4.64, "electron_affinity_eV": 0.97, "ionisation_energy_hse06_eV": 5.31, "electron_affinity_hse06_eV": 0.61, "gap_at_face_eV": 3.3, "filled_surface_states_above_valence_top_eV": 0.38, "tensile_surface_stress_averaged_over_directions_N_per_m": 1.9, "outer_atoms_move_out_from_slab_middle_A": {"Sr": -0.09, "O": 0.02}}, "ground_state": {"method": "r²SCAN", "program": "dft", "energy_above_hull_meV_per_atom": 32, "magnetic_order": "none"}, "notes_on_the_results": {"notes": ["The remaining notes are on the crystal's structure and ground state.", "The crystal lies 32 meV per atom above another structure of this formula, a measured one (COD 2002282) in space group Pnma."]}, "run_times": {"this_property": ["The learned potential PET-OMat, first guess at the structure, which DFT may not use (14 atoms): 6 s on 4 vCPUs (AMD EPYC).", "The learned potential PET-OMat, screening and relaxations of candidate slabs, 3 runs (at most 128 atoms): from 36 s (1 face) to 5.9 min (13 faces) on 16 vCPUs (Intel Xeon), summing to 7.4 min.", "r²SCAN relaxation in a fixed cell, 5 runs (cell with vacuum): from 18 s (28 atoms, 15 k-points, 5 steps) to 2.5 min (140 atoms, 4 k-points, 6 steps) on 16 vCPUs, summing to 5.3 min.", "r²SCAN relaxation in a fixed cell (14 atoms, 15 k-points, cell with vacuum, 5 steps): 15 s on 4 vCPUs (Intel Xeon).", "r²SCAN single point, 8 runs (cell with vacuum): from 8 s (28 atoms, 36 k-points) to 72 s (140 atoms, 4 k-points) on 16 vCPUs, summing to 3.8 min.", "r²SCAN single point, 5 runs (14 atoms): from 8 s (60 k-points) to 19 s (36 k-points, cell with vacuum) on 4 vCPUs (Intel Xeon), summing to 59 s.", "r²SCAN single point with band energies, 3 runs (cell with vacuum): from 39 s (28 atoms, 36 k-points, bands at 47 k-points) to 2.0 min (112 atoms, 6 k-points, bands at 14 k-points) on 16 vCPUs, summing to 3.9 min.", "r²SCAN single point with band energies, 2 runs (14 atoms, bands at 1 k-point): 8 s (24 k-points) and 9 s (48 k-points) on 4 vCPUs (AMD EPYC).", "HSE06 single point with band energies (14 atoms, 24 k-points, bands at 1 k-point): 19 s on 16 vCPUs (Intel Xeon).", "HSE06 single point, 3 runs (cell with vacuum): from 18 s (14 atoms, 16 k-points) to 3.8 min (98 atoms, 4 k-points) on 16 vCPUs, summing to 5.0 min.", "Together these used 6.9 vCPU-hours.", "These runs were for 3 cuts of its faces together."]}}